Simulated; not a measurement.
{"formula": "K2Ag4S3", "space_group": "C2/m", "property": "point defect", "of": {"defect": "Sr on Ag's site", "site": ["Ag", "4i", 0.4777, 0, 0.8677]}, "method": {"name": "DD-RSH-CAM supercell at one k-point, with the atoms held where r²SCAN left them after a search in PBEsol, and corrected for its size", "program": "VASP 6.6.1, with our DFT code for the band gap and the permittivities, and pydefect 0.10.1 for the correction", "known_error": "Seventeen donors' levels were 0.19 eV from measured ones on average, but the six deeper than 0.1 eV were 0.4 off and the worst 1.7."}, "notes": ["Only the nearest neighbours are listed, so longer bonds may be left out.", "A shallow level's depth isn't the hybrid's own, since the model takes its mass and permittivity from the study in r²SCAN.", "The remaining notes are on the crystal's structure and ground state.", "r²SCAN puts Cu's and Ag's filled d levels too high, so such a compound's gap is typically 0.6 to 1.1 eV too narrow, and can close."], "caution": "Some of these results are doubtful; see the notes after them.", "structure": {"cell": {"a": 17.573, "b": 4.265, "c": 11.586, "beta": 108.25}, "sites": [["K", "4i", 0.1679, 0, 0.3404], ["K", "4i", 0.3134, 0, 0.1587], ["Ag", "4i", 0.092, 0, 0.0111], ["Ag", "4i", 0.0888, 0, 0.5848], ["Ag", "4i", 0.4777, 0, 0.8677], ["Ag", "4i", 0.4868, 0, 0.6223], ["S", "4i", 0.0332, 0, 0.7753], ["S", "4i", 0.3378, 0, 0.886], ["S", "4i", 0.354, 0, 0.4595]], "relaxed_in": "r²SCAN", "starting_structure": "a measured one from the Crystallography Open Database"}, "values": {"host_band_gap_eV": 1.28, "stable_charges": [1, 0], "transition_levels": [{"charges": "+1/0", "above_valence_band_eV": 1.26, "below_conduction_band_eV": 0.02, "kind": "shallow donor"}]}, "ground_state": {"method": "r²SCAN", "program": "our DFT code", "energy_above_hull_meV_per_atom": 0, "magnetic_order": "none"}, "notes_on_the_results": {"notes": ["Those differ slightly, which adds to the error of any difference between the runs, and can by itself fail a check.", "Charges from +1 to −1 were calculated, in a supercell of 54 atoms whose images lie 10.9 Å apart. There, at one mean-value k-point, away from Γ, VASP relaxed twelve defect structures with PBEsol, and then, with r²SCAN, the best at each charge that the defect held. A relaxation stops, often at its first step in the second functional, once it is predicted to gain under 4 meV more in the first or 8 meV in the second, and that gain is counted. One that runs out of steps may have up to 50 meV left. The size correction (after Kumagai and Oba) uses a static permittivity of 8 to 22 by axis, from our DFT code's perturbation theory with r²SCAN. That functional gives this crystal a direct gap of only 0.38 eV, so the permittivity is a rough one, from a coarse k-mesh that avoids the points of high symmetry. Of three sites it is on the one that is lowest at a charge of +1, by 0.07 and 0.23 eV in PBEsol. Its other charges were started only there, and on another site its levels may differ. Of the four sites that Ag has, only three were calculated.", "VASP then ran DD-RSH-CAM on two of the defect's structures and on the perfect cell, with the atoms held. Those are the states that were stable in r²SCAN or might become so, and the hybrid hasn't tested any other charge. The valence-band top is the perfect cell's highest level, moved by r²SCAN's step from its k-point to the true top, and the gap of 1.3 eV is DD-RSH-CAM's by our DFT code. DD-RSH-CAM's share of exact exchange falls from 100% at short range to 15% at long range, which is the inverse of the crystal's electronic permittivity, and is half way between at 0.4 Å.", "As the Fermi level rises through the gap, the defect's charge goes from +1 to 0. (+1/0) is shallow: no deeper state of its electron was found, and a hydrogen-like model with a calculated band mass of 0.32 free-electron masses binds it by roughly 0.022 eV. No negative state was found to be stable in the gap.", "Counting from the valence-band top, the study from r²SCAN's energies, in HSE06's gap of 0.9 eV, has (+1/0) shallow, about 0.022 eV from the conduction-band bottom by a hydrogen-like model.", "At a charge of +1, it has 4 S at 2.81 to 3.13 Å and 2 Ag at 3.10 to 3.13 Å, where Ag had 3 S at 2.53 to 2.70 Å and 6 Ag at 2.90 to 3.04 Å (of which 4 Ag are now 3.55 to 3.75 Å away), and lies 0.8 Å off the site, and one Ag atom has moved 1.0 Å away from the defect's site.", "In DD-RSH-CAM some of the charge is in a band at a charge of 0, so that state is left out.", "At a charge of −1 the extra electrons spread widely from each of the search's usual starting structures that settled in PBEsol, whose conduction band lies too low. So four distorted starting structures were relaxed again at a k-point where that band lies 0.35 eV higher. None gave a settled structure with those electrons localised in the gap. A DX centre isn't ruled out.", "These further numbers aren't settled. A state at a charge of 0 isn't counted, since some of the charge is in a band. If it is counted, then by DD-RSH-CAM's own states, at +1 and 0, (+1/0) lies 0.29 eV inside the conduction band. The energy of so spread an electron depends on the cell. At its one k-point, the perfect crystal's lowest empty level lies 0.50 eV above the conduction-band bottom, and the electron gains up to 0.25 eV by exchange with itself."]}, "run_times": {"this_property": ["Our DFT code, r²SCAN DFPT permittivity and Born charges with their ground state (18 atoms, 120 k-points, further k-points of its own for the field's response): 4.6 min on 16 vCPUs (Intel Xeon).", "Our DFT code, RPA@r²SCAN dielectric matrix at one q-point with its ground state (18 atoms, 3 k-points, 1,720 empty bands, 150 eV screening cutoff): 27 s on 16 vCPUs (AMD EPYC).", "Our DFT code, DD-RSH-CAM single point (18 atoms, 60 k-points): 2.8 min on 32 vCPUs (Intel Xeon).", "Our DFT code, r²SCAN single point (18 atoms, 36 k-points): 22 s on 4 vCPUs (Intel Xeon).", "Our DFT code, HSE06 single point, 2 runs (18 atoms, 60 k-points): 3.1 to 3.4 min each on 32 vCPUs (Intel Xeon).", "Our DFT code, r²SCAN single point with band energies (18 atoms, 60 k-points, bands at 4 k-points): 51 s on 4 vCPUs (Intel Xeon).", "Our DFT code, r²SCAN DFPT permittivity and Born charges with their ground state (18 atoms, 25 k-points): 9.2 min on 16 vCPUs (Intel Xeon).", "Our DFT code, r²SCAN DFPT Γ-point phonons with their ground state (18 atoms, 25 k-points): 14 min on 16 vCPUs (AMD EPYC).", "pydefect, finite-size charge corrections, 12 runs: 2 to 4 s each on 4 vCPUs, summing to 32 s.", "Its runs, timed or not, include those on the perfect crystal, and the semilocal search for the defect's structures."]}}